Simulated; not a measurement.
{"material": "amorphous Y₀.₇Hf₀.₃O₁N₀.₄₃ on 4H-SiC", "family": "amorphous insulators on GaN and silicon carbide", "design": {"channel": "4H-SiC", "host": "Y", "guest": "Hf", "share": 0.3, "nitrogen": 0.3}, "what": "one cell of amorphous Y₀.₇Hf₀.₃O₁N₀.₄₃", "formula": "Hf12Y28N18O39", "method": "Quenched from the melt with the learned potential PET-MAD, which also gave the vibrations, and relaxed with its cell in r²SCAN (our DFT code). The gap with vibrations is from one snapshot, so its difference from the gap at rest is noisy. A gap is at Γ. It passes over one filled level for every 20 anions, and up to as many empty ones that are spread over fewer than ten atoms. The optical permittivity is from r²SCAN in VASP.", "check_against_measurements": {"summary": "Barriers for holes were compared with 18 photoemission values from three groups, mostly of simple oxides on GaN. A change of insulator within one group's values was 0.63 eV off, against 1.03 eV for predicting no change, but among the metal oxides alone it was hardly better than predicting no change. Barriers for electrons failed the same check (1.6 eV off, no better than no change), and oxynitrides, the interface's own dipole and the other properties are unchecked.", "properties": {"barrier for holes": {"bar": "missed, with an error in a change of 0.63 eV, where 0.5 was allowed and predicting no change gives 1.03", "least_change_taken_as_resolved": "0.65 eV"}}, "failed": {"barrier for electrons": "an error in a change of 1.63 eV, against a bar of 0.50 and 1.60 for predicting no change"}}, "known_limit": "Against 12 measured cases on GaN and SiC, ten of this method's conduction edges were within about 0.8 eV, as often high as low. MgO's was about 3 eV too low, and that of an oxide of Al and Ti 1.5 eV too high. So a change in the barrier for electrons between insulators was no better than predicting none.", "caveats": ["By our own rule, a cell is partly crystallised if its cations' strongest Bragg peak is over half a perfect crystal's. Glassy ones have 0.15 to 0.4 of it, and some lie between.", "The hybrid's gaps of these glasses can miss those of real films by about 2 eV either way. Silica's is 9.9 eV against a measured 8.9 (Afanas'ev and Stesmans, 2000), and MgO's barriers on GaN are 2.3 eV for holes and 0.1 for electrons, against a measured 1.2 and 2.8 (Supardan and colleagues, 2019)."], "quench_ps": 13.8, "partly_crystallised": false, "density_g_cm3": 6.285, "optical_permittivity_zz": 4.767, "gap_ev": {"r2scan": 3.191, "hse06": 3.965, "dielectric_dependent_pbe0": 4.38, "dielectric_dependent_pbe0_with_vibrations": 4.174}, "cations": {"Hf": {"anions_around": 5.583, "median_bond_angstrom": 2.118}, "Y": {"anions_around": 5.893, "median_bond_angstrom": 2.31}}, "largest_force_left_ev_angstrom": 0.075, "structure_from_learned_potential": {"lattice_angstrom": [[11.499, 0.0, 0.0], [0.0, 11.499, 0.0], [0.0, 0.0, 11.499]], "sites_fractional": [["O", 0.8564, 0.0131, 0.2118], ["N", 0.8903, 0.6867, 0.4457], ["O", 0.9567, 0.3886, 0.7832], ["N", 0.1168, 0.7969, 0.9339], ["Hf", 0.1596, 0.762, 0.2779], ["Y", 0.6682, 0.574, 0.0897], ["O", 0.592, 0.3618, 0.4675], ["Hf", 0.7136, 0.8653, 0.0159], ["Y", 0.2235, 0.5618, 0.4618], ["O", 0.2869, 0.7453, 0.1632], ["O", 0.011, 0.7993, 0.1981], ["Hf", 0.7701, 0.9964, 0.5315], ["N", 0.1592, 0.5814, 0.2728], ["O", 0.1864, 0.0923, 0.4441], ["O", 0.4374, 0.1779, 0.3862], ["Hf", 0.3189, 0.5553, 0.1958], ["Y", 0.6076, 0.3043, 0.8884], ["O", 0.8352, 0.3777, 0.562], ["Y", 0.256, 0.1869, 0.7676], ["Y", 0.5155, 0.2915, 0.2269], ["N", 0.6898, 0.1174, 0.4316], ["O", 0.2857, 0.341, 0.8608], ["Y", 0.2727, 0.2429, 0.0631], ["N", 0.8667, 0.9027, 0.9189], ["Y", 0.8105, 0.1495, 0.0835], ["Y", 0.0719, 0.3911, 0.2507], ["Y", 0.67, 0.4628, 0.6208], ["N", 0.32, 0.5994, 0.8415], ["Hf", 0.3873, 0.4737, 0.9511], ["O", 0.7051, 0.8669, 0.4209], ["O", 0.8772, 0.0883, 0.6442], ["Y", 0.2243, 0.9108, 0.0394], ["Y", 0.0293, 0.7992, 0.5522], ["Hf", 0.5117, 0.5092, 0.4001], ["Y", 0.0267, 0.3952, 0.5991], ["Y", 0.3264, 0.0426, 0.3049], ["Y", 0.958, 0.7108, 0.0416], ["N", 0.3739, 0.4244, 0.3098], ["Y", 0.5473, 0.1896, 0.5543], ["N", 0.6491, 0.8045, 0.1709], ["O", 0.4445, 0.6579, 0.3074], ["Y", 0.9145, 0.3973, 0.9654], ["Y", 0.2759, 0.2695, 0.4375], ["Hf", 0.4748, 0.7855, 0.1826], ["Y", 0.4543, 0.7314, 0.8965], ["N", 0.6208, 0.8407, 0.8693], ["O", 0.132, 0.3939, 0.4379], ["O", 0.1775, 0.956, 0.2203], ["O", 0.7308, 0.626, 0.692], ["O", 0.6588, 0.2884, 0.6993], ["O", 0.6543, 0.0292, 0.0543], ["N", 0.6606, 0.5959, 0.4622], ["N", 0.9576, 0.9503, 0.446], ["O", 0.6184, 0.0311, 0.6294], ["N", 0.9749, 0.7334, 0.7478], ["Y", 0.6335, 0.0134, 0.2788], ["Hf", 0.7461, 0.7293, 0.537], ["O", 0.4144, 0.8685, 0.0247], ["O", 0.3587, 0.2726, 0.6169], ["Y", 0.8427, 0.2511, 0.7217], ["O", 0.2581, 0.4434, 0.0765], ["N", 0.456, 0.903, 0.3162], ["N", 0.4093, 0.5723, 0.5358], ["O", 0.1594, 0.5256, 0.6465], ["Y", 0.7904, 0.272, 0.3888], ["Y", 0.3539, 0.4673, 0.6934], ["O", 0.828, 0.6425, 0.1979], ["O", 0.5107, 0.4519, 0.8106], ["O", 0.4694, 0.323, 0.0338], ["O", 0.1803, 0.2243, 0.2386], ["O", 0.0881, 0.9544, 0.6691], ["O", 0.8991, 0.4224, 0.3196], ["O", 0.9622, 0.2741, 0.109], ["N", 0.2665, 0.0855, 0.9424], ["O", 0.9649, 0.1951, 0.4201], ["O", 0.7866, 0.1993, 0.8954], ["Hf", 0.7941, 0.7498, 0.7949], ["Y", 0.467, 0.0503, 0.9891], ["O", 0.4129, 0.1329, 0.1554], ["O", 0.0235, 0.5484, 0.9814], ["N", 0.7781, 0.8622, 0.6599], ["Y", 0.8534, 0.8305, 0.2958], ["O", 0.73, 0.4256, 0.9883], ["Y", 0.6916, 0.0151, 0.7958], ["Hf", 0.7987, 0.5577, 0.3419], ["Y", 0.033, 0.0754, 0.2848], ["Hf", 0.0184, 0.8861, 0.8224], ["N", 0.4677, 0.6062, 0.0546], ["O", 0.5375, 0.1294, 0.8423], ["N", 0.2125, 0.7635, 0.4509], ["O", 0.6437, 0.4773, 0.2572], ["Hf", 0.0389, 0.0816, 0.5508], ["O", 0.7787, 0.6866, 0.9706], ["O", 0.0964, 0.2223, 0.6534], ["Y", 0.4107, 0.7719, 0.4599], ["Y", 0.1234, 0.6141, 0.8288], ["O", 0.689, 0.2139, 0.2133]]}, "structure_after_r2scan": {"lattice_angstrom": [[10.744, -0.038, 0.088], [-0.038, 11.564, 0.443], [0.088, 0.443, 11.73]], "sites_fractional": [["O", 0.874, 0.0345, 0.2073], ["N", 0.9311, 0.7054, 0.3744], ["O", 0.9631, 0.4272, 0.7796], ["N", 0.1407, 0.8087, 0.9177], ["Hf", 0.1157, 0.7464, 0.2947], ["Y", 0.6606, 0.5902, 0.066], ["O", 0.6063, 0.3655, 0.4849], ["Hf", 0.6776, 0.9049, 0.9732], ["Y", 0.2438, 0.5548, 0.4505], ["O", 0.2851, 0.7454, 0.1505], ["O", 0.0153, 0.8191, 0.1531], ["Hf", 0.814, 0.9805, 0.5574], ["N", 0.1525, 0.5765, 0.2705], ["O", 0.2068, 0.0987, 0.4619], ["O", 0.4574, 0.1467, 0.4289], ["Hf", 0.3251, 0.5623, 0.1874], ["Y", 0.6181, 0.2921, 0.8956], ["O", 0.8454, 0.3715, 0.5753], ["Y", 0.2609, 0.1676, 0.78], ["Y", 0.5376, 0.3219, 0.1869], ["N", 0.6952, 0.109, 0.515], ["O", 0.2574, 0.337, 0.8645], ["Y", 0.179, 0.2586, 0.0443], ["N", 0.8514, 0.8658, 0.908], ["Y", 0.812, 0.1846, 0.1003], ["Y", 0.0867, 0.3912, 0.2559], ["Y", 0.6837, 0.4717, 0.6262], ["N", 0.3047, 0.5894, 0.838], ["Hf", 0.373, 0.4591, 0.9463], ["O", 0.7527, 0.8898, 0.4067], ["O", 0.9034, 0.0524, 0.693], ["Y", 0.1907, 0.9149, 0.066], ["Y", 0.1552, 0.8334, 0.5829], ["Hf", 0.5343, 0.5083, 0.3905], ["Y", 0.0378, 0.4032, 0.6037], ["Y", 0.3292, 0.0426, 0.3172], ["Y", 0.9624, 0.7103, 0.0174], ["N", 0.3911, 0.4231, 0.3076], ["Y", 0.5383, 0.2039, 0.5993], ["N", 0.654, 0.8128, 0.1264], ["O", 0.4549, 0.6553, 0.2953], ["Y", 0.8937, 0.4298, 0.9521], ["Y", 0.3048, 0.274, 0.4342], ["Hf", 0.4727, 0.808, 0.1918], ["Y", 0.3713, 0.7375, 0.9294], ["N", 0.584, 0.8117, 0.8617], ["O", 0.1424, 0.3858, 0.4424], ["O", 0.1716, 0.944, 0.2565], ["O", 0.7891, 0.6247, 0.6602], ["O", 0.6697, 0.2866, 0.7169], ["O", 0.6486, 0.0815, 0.9913], ["N", 0.6963, 0.6099, 0.4424], ["N", 0.0005, 0.9477, 0.4984], ["O", 0.3767, 0.8472, 0.6196], ["N", 0.9849, 0.7682, 0.722], ["Y", 0.6161, 0.053, 0.3468], ["Hf", 0.8013, 0.7312, 0.5061], ["O", 0.4112, 0.9071, 0.0473], ["O", 0.3488, 0.2916, 0.6184], ["Y", 0.8661, 0.2329, 0.7377], ["O", 0.254, 0.4303, 0.0942], ["N", 0.4741, 0.9033, 0.3251], ["N", 0.4375, 0.5614, 0.5329], ["O", 0.1683, 0.5424, 0.63], ["Y", 0.7884, 0.2789, 0.4231], ["Y", 0.3577, 0.4709, 0.6931], ["O", 0.8332, 0.6447, 0.1575], ["O", 0.5155, 0.4414, 0.8149], ["O", 0.4545, 0.291, 0.0138], ["O", 0.1797, 0.2111, 0.2478], ["O", 0.1557, 0.9948, 0.7045], ["O", 0.9017, 0.4152, 0.3221], ["O", 0.9823, 0.3, 0.0947], ["N", 0.2329, 0.0949, 0.9717], ["O", 0.9604, 0.1835, 0.4501], ["O", 0.8249, 0.2465, 0.9125], ["Hf", 0.7822, 0.7466, 0.7808], ["Y", 0.4403, 0.0927, 0.0205], ["O", 0.4649, 0.1321, 0.1965], ["O", 0.0408, 0.5497, 0.976], ["N", 0.7119, 0.8478, 0.6372], ["Y", 0.8285, 0.8442, 0.2354], ["O", 0.6928, 0.3891, 0.0401], ["Y", 0.5276, 0.9202, 0.7066], ["Hf", 0.8214, 0.5659, 0.3116], ["Y", 0.0343, 0.0673, 0.3203], ["Hf", 0.0219, 0.9018, 0.8136], ["N", 0.4513, 0.5866, 0.0442], ["O", 0.4613, 0.0964, 0.7612], ["N", 0.2297, 0.7485, 0.4351], ["O", 0.6548, 0.4902, 0.2471], ["Hf", 0.0666, 0.0937, 0.5757], ["O", 0.794, 0.6136, 0.9174], ["O", 0.0779, 0.23, 0.6816], ["Y", 0.4397, 0.7615, 0.4717], ["Y", 0.1017, 0.6022, 0.8027], ["O", 0.6996, 0.2194, 0.2566]]}, "run_times": ["r²SCAN and HSE06 on the channel's crystal in our DFT code (8 atoms): 8 s on 16 vCPUs (Intel Xeon).", "melt, quench and vibrations of the glass with PET-MAD, 6 runs (97 atoms): 1,109 to 1,842 s each on 4 vCPUs (AMD EPYC).", "r²SCAN relaxation of the glass in our DFT code, 6 runs (97 atoms): 119 to 697 s each on 16 vCPUs (AMD EPYC, Intel Xeon).", "levels of the glass in our DFT code, once with HSE06 and twice with dielectric-dependent PBE0, 6 runs (97 atoms): 278 to 493 s each on 16 vCPUs (AMD EPYC, Intel Xeon).", "melt and quench of the insulator on the channel with PET-MAD, 10 runs (276 atoms): 1,181 to 1,949 s each on 16 vCPUs (AMD EPYC).", "r²SCAN relaxation of the stack in our DFT code, 10 runs (372 atoms): 397 to 1,478 s each on 16 vCPUs (AMD EPYC, Intel Xeon)."]}